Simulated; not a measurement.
{"formula": "BiInO3", "space_group": "Pna2_1", "property": "barrier to an ion's migration", "of": {"ion": "O", "charge": -2, "mechanism": "vacancy", "path": "the easiest"}, "method": {"name": "HSE06 in a supercell, on paths from nudged elastic bands in the learned potential PET-MAD", "program": "The DFT code, with UPET 0.3.1 and ASE 3.30 for the paths", "known_error": "In our tests on 21 barriers of charged defects in insulators, nearly all of them vacancies, HSE06 missed the measured one by 0.16 eV on average and was too low in 17, where r²SCAN missed by 0.13 eV."}, "notes": ["The barrier is the least energy, above the lowest form of one isolated vacancy, at which the hops that were found join into an endless path. The energy to make the vacancy, its binding to other defects, and zero-point motion are left out.", "The supercell has 80 atoms and repeats every 11.2 Å, with the crystal's lattice held. The vacancy is made by removing O²⁻, against a uniform background charge, so no polaron goes with it. The lattice is r²SCAN's, and HSE06's own could give another barrier. The potential has no notion of charge, so its own energies may be those of another charge.", "The potential's own figures come from structures that the learned potential PET-MAD relaxed and DFT didn't. The potential was trained on r²SCAN, and has no notion of charge.", "HSE06 samples the supercell's whole zone with one special k-point.", "The limiting hop is that of DFT's path, and needn't be the one that sets the potential's own barrier.", "Within one search, any second potential only recalculates the energies, with no atom moved, and its figures aren't given here.", "An element's sites are numbered in the order in which the structure lists them.", "The search follows a limited number of forms and hops, and can miss a lower path.", "Fixed settings of the search for hops, unless a run says otherwise: BFGS relaxes the defect's forms to 0.015 eV/Å or for 150 steps, whichever comes first. Each hop is first relaxed halfway along, in up to 5 of the roomiest ways past the atoms in between. Only hops that may bear on a barrier, and a few more, get a band, by one of those ways. Another way gets one only if its middle lies below that band's top, so a lower way can be missed. A band starts with 5 to 9 images between its ends, and has springs of 1 eV/Å² and the improved tangent. FIRE moves it to 0.3 eV/Å or for 25 steps, and then, with its top image climbing and looser limits for the others, to 0.04 eV/Å or for 80 steps. A band that passes a resting place is split there. A top image that hasn't settled is then moved on its own, by BFGS. A hop is given up if its ends relax to other places, if over 0.12 eV/Å is left on its top image, or if an atom jumps over 2.2 Å between images. In a larger cell BFGS relaxes each form and saddle to 0.01 eV/Å or for 110 steps, with a saddle kept from moving along its band. Any band still running 120 minutes into the search is stopped, and so is any relaxation at 180 minutes.", "Fixed settings of DFT's correction of a hop: it takes up to 10 quasi-Newton steps, which start from the potential's force constants and move no atom over 0.2 Å. They end once the next is predicted to change the energy by under 0.02 eV, or 0.06 after the last that is allowed, and that change is added. A saddle whose first forces reach 0.15 eV/Å (rms) is also tested by a step off it, if any step is left. HSE06 takes its own such steps after the semilocal functional's, from that one's geometry and force constants wherever it has settled the cell.", "The values leave out spin–orbit coupling.", "The remaining notes are on the crystal's structure and ground state.", "With spin–orbit coupling a gap in r²SCAN is usually too narrow, so it needn't be nearer the real one than the gap without."], "caution": "Some of these results are doubtful; see the notes after them.", "structure": {"cell": {"a": 5.965, "b": 5.624, "c": 8.436}, "sites": [["Bi", "4a", 0.062, 0.0049, 0], ["In", "4a", 0.0023, 0.5023, 0.2208], ["O", "4a", 0.0457, 0.611, 0.4619], ["O", "4a", 0.1671, 0.163, 0.2254], ["O", "4a", 0.2045, 0.197, 0.6427]], "relaxed_in": "r²SCAN", "starting_structure": "a calculated one from the Materials Project"}, "values": {"barrier_eV": 0.49, "path_crosses_the_crystal": "along c", "hops_calculated_in_DFT": [{"between": "O3 and O2", "length_Å": 2.82, "saddle_above_the_lowest_form_eV": 0.34}, {"between": "O1 and O2", "length_Å": 2.86, "saddle_above_the_lowest_form_eV": 0.44}, {"between": "O1 and O3", "length_Å": 3.12, "saddle_above_the_lowest_form_eV": 0.49}, {"between": "O1 and O3", "length_Å": 3.08, "saddle_above_the_lowest_form_eV": 0.55}, {"between": "O1 and O2", "length_Å": 2.82, "saddle_above_the_lowest_form_eV": 0.61}, {"between": "O1 and O3", "length_Å": 2.94, "saddle_above_the_lowest_form_eV": 0.67}, {"between": "O2 and O2", "length_Å": 3.14, "direction": "in the ab plane", "saddle_above_the_lowest_form_eV": 0.69}, {"between": "O1 and O2", "length_Å": 3.29, "saddle_above_the_lowest_form_eV": 0.73}, {"between": "O3 and O2", "length_Å": 3.18, "saddle_above_the_lowest_form_eV": 0.84}, {"between": "O1 and O2", "length_Å": 3.38, "saddle_above_the_lowest_form_eV": 0.96}], "energy_above_the_lowest_form_eV": {"O1": 0.0, "O3": 0.03, "O2": 0.14}, "neighbours_of_the_moving_ion": {"at_the_limiting_saddle": "1 In at 2.01 Å and 1 Bi at 2.16 Å", "nearest_other_atom_there": "O at 2.74 Å", "nearest_In_there_had_they_not_moved": "1.82 Å", "nearest_In_when_it_is_on_its_lattice_site": "2 at 2.18 Å"}, "by_the_learned_potential_alone": {"barrier_without_size_correction_eV": null, "energies_along_the_limiting_hop_without_size_correction_eV": [0.0, 0.18, 0.48, 0.86, 0.72, 0.4, 0.21], "limiting_hop_bows_by_Å": 0.4}}, "ground_state": {"method": "r²SCAN", "program": "dft", "energy_above_hull_meV_per_atom": 29, "magnetic_order": "none"}, "notes_on_the_results": {"notes": ["As the potential relaxes it in this supercell, without DFT, the vacancy is lowest at O1. It is 0.19 eV higher at O3 and 0.20 eV higher at O2. As DFT relaxed O1, an atom moved 0.8 Å, so its energy may be another form's.", "The barrier isn't corrected for the strain between the defect and its periodic copies, which is often worth 0.1 eV. The potential's correction, from a cell of 320 atoms (16.4 Å), wasn't applied, since the potential misses HSE06's energy for a form or saddle here by over 0.2 eV. By a sum over point charges, the charge's interaction with its copies makes the barrier too high by about 0.5 eV divided by the static permittivity, which wasn't calculated.", "For comparison, r²SCAN by the DFT code puts the limiting saddle 0.55 eV above the same form of the vacancy, in the same supercell, where HSE06 has 0.49.", "On the vacancy as r²SCAN had relaxed it, HSE06 found forces of 0.19 eV/Å (rms), and took 3 steps, which moved atoms by up to 0.05 Å. On the saddle as r²SCAN had relaxed it, HSE06 found forces of 0.17 eV/Å (rms), and took 1 step, which moved atoms by up to 0.07 Å.", "Of 21 candidate hops, the potential has a finished band for 10. Those with no finished band include one from O1 to O3, of 3.26 Å, whose roughly relaxed middle lies at 1.30 eV.", "HSE06's barrier was sought only for the easiest path. In the semilocal functional, the easiest path takes 0.52 eV, and joining hops into one network in all three directions takes 0.60 eV, by a calculation that rests partly on structures which only the potential relaxed.", "The potential's own barrier has no value, since the vacancy's forms shift against each other by 0.80 eV between supercells of 80 and 320 atoms. Taken as they stand, its energies give 0.74 eV in this supercell.", "The remaining notes are on the crystal's structure and ground state.", "Without spin–orbit coupling, a wide gap in r²SCAN of an oxide of Bi is typically within about 10% of the measured edge of absorption."]}, "run_times": {"this_property": ["HSE06 single point, 44 runs: from 25 s (20 atoms, 18 k-points) to 1.7 min (79 atoms, 1 k-point, charged cell) on 16 vCPUs (AMD EPYC), summing to 52 min.", "r²SCAN single point, 32 runs: from 13 s (20 atoms, 18 k-points) to 38 s (79 atoms, 1 k-point, charged cell) on 4 vCPUs (AMD EPYC), summing to 15 min.", "The learned potential PET-MAD, relaxations and nudged elastic bands for a vacancy's hops, then single points of the smaller cell in PET-OMat (79 atoms, at least 10 paths, minima and saddles relaxed again with 319 atoms): 8.9 min on 16 vCPUs (AMD EPYC).", "The learned potential PET-MAD, finite-difference Hessian to precondition DFT's steps, 13 runs (79 atoms): 50 s to 1.8 min each on 4 vCPUs, summing to 17 min.", "Together these used 18 vCPU-hours."]}}